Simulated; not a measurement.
{"formula": "Sr4HfTi3O12", "space_group": "Cmmm", "property": "orbital make-up of the electronic states", "method": {"name": "r²SCAN, with Löwdin's projections of the states", "program": "our DFT code", "known_error": "In our tests on 61 crystals, our DFT code and VASP agreed within 0.05 eV on a centre and 1 point on a share nine times in ten, but another choice of orbitals often changes a share by 10 to 60% of itself, and typically moves a centre by 0.1 eV, or by 0.3 for an early metal's d and 0.7 for a metal's p."}, "notes": ["Our DFT code projects the states on free atoms' orbitals, made orthogonal by Löwdin's method, and our own script averages over energy, so counts and shares are approximate.", "A shell's centre is the mean energy of the middle 80% of its filled states, over all its element's atoms, and its marks are the means around their 10% and 90% points. Its count includes its share of the bonds, so a formally empty shell has one too.", "What a shell has below the lowest energy that is counted, as in the 2s bands of N, O and F, is left out, so its count can be short.", "Energies are from the valence-band top, and states are counted down to −12 eV. A shell may have gaps between its marks, so its centre is a mean and needn't be a level. Weight in a distant band can pull a mark far out, and the centre too.", "The shares of the highest filled and the lowest empty state are means over any states that are degenerate with them. Those within 0.3 eV can differ, since a flatter band nearby can outweigh that state.", "The rest of the states lies in shells that aren't named, such as most elements' outer s, or in no orbital, as between the atoms. Most metals' empty p shells aren't projected on, so their neighbours' counts and shares take in part of that weight.", "The empty d shell of Sr is projected on for the shares, and not for the counts.", "The d shell of Sr is wide enough to take in part of the neighbours' states, so its weight in the filled states can be too high.", "These states are calculated without spin–orbit coupling, which would split Hf 5d.", "The remaining notes are on the crystal's structure and ground state.", "The gap in r²SCAN is typically 20 to 30% too narrow, by our tests."], "structure": {"cell": {"a": 7.921, "b": 15.817, "c": 3.978}, "sites": [["Sr", "8p", 0.2419, 0.1278, 0], ["Hf", "2c", 0.5, 0, 0.5], ["Ti", "2d", 0, 0, 0.5], ["Ti", "4j", 0, 0.2493, 0.5], ["O", "2a", 0, 0, 0], ["O", "2b", 0.5, 0, 0], ["O", "4f", 0.25, 0.25, 0.5], ["O", "4h", 0.2417, 0, 0.5], ["O", "4i", 0, 0.2466, 0], ["O", "4j", 0, 0.1249, 0.5], ["O", "4j", 0, 0.3696, 0.5]], "relaxed_in": "r²SCAN", "starting_structure": "a calculated one from the Materials Project"}, "values": {"filled_shells": {"Hf 5d": {"electrons_per_atom": 1.8, "centre_eV": -3.45, "lower_mark_eV": -4.4, "upper_mark_eV": -1.9}, "Ti 3d": {"electrons_per_atom": 2.0, "centre_eV": -3.27, "lower_mark_eV": -4.2, "upper_mark_eV": -1.8}, "O 2p": {"electrons_per_atom": 5.1, "centre_eV": -2.21, "lower_mark_eV": -4.0, "upper_mark_eV": -0.6}}, "shares_within_0.3_eV_of_the_valence_band_top_percent": {"O 2p": 97, "Sr 4d": 2, "the rest": 1}, "shares_within_0.3_eV_of_the_conduction_band_bottom_percent": {"Ti 3d": 93, "O 2p": 3, "Sr 4d": 3, "Hf 5d": 1}, "shares_of_the_highest_filled_state_percent": {"O 2p": 99, "the rest": 1}, "shares_of_the_lowest_empty_state_percent": {"Ti 3d": 97, "Sr 4d": 3}}, "ground_state": {"method": "r²SCAN", "program": "our DFT code", "energy_above_hull_meV_per_atom": 22, "magnetic_order": "none"}, "run_times": {"this_property": ["Our DFT code, r²SCAN single point with density of states, 2 runs (20 atoms, 112 k-points, 896-point k-mesh for the density of states): 39 to 46 s each on 16 vCPUs (AMD EPYC).", "Of these, the runs added for the analysis of the shells (methods run: r²SCAN) used 10 vCPU-minutes.", "Of these, the runs added for the analysis of the band edges (methods run: r²SCAN) used 12 vCPU-minutes.", "A calculation may also rest on runs that weren't added for it."]}}